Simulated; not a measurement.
{"fragment": "SiFI", "formula": "SiFI", "face": "NbSi₂(10-12)", "about": "Part of a network of reactions for the thermal atomic layer deposition of NbSi2 on itself. The slab was cut from the crystal at rev-vdW-DF2's lattice (a = 4.810, c = 6.607 Å), and is 7.6 Å thick, with its lowest 52% of atoms held and Si outermost. In rev-vdW-DF2 it had the lowest surface energy, by only 1 to 3%, of 24 endings of 6 low-index faces that aren't polar, each in its smallest cell, at chemical potentials midway between those of the film's equilibria with its two neighbouring solids. In rev-vdW-DF2's tests of this slab with Cl, CO and an adatom, a finer k-mesh than the energies' moved an energy of adsorption by up to 0.006 eV (0.5%), a wider cell (where the site was the same) by 0.01 eV (1.0%), and more held layers by 0.03 eV (2.5%), where the percentages are of those energies' mean size.", "method": "Plane-wave PAW DFT. rev-vdW-DF2 made the structures and vibrations, from starts that learned potentials proposed, and r²SCAN+rVV10, optB88-vdW and RPBE are single points on those structures. optB88-vdW is close kin to rev-vdW-DF2, so their agreement shows little, and RPBE has no dispersion, so it binds large fragments too weakly. A star marks what is adsorbed. Each fragment is alone in its cell on a clean face, where a film that grows is crowded and rough. Energies are electronic, with no zero-point energy unless they say so. The slab is Nb27Si60, with its lowest 45 atoms held, in a cell of 1.53 nm² by 25 Å, with a dipole correction. Its k-mesh is 2×2 shifted for structures and 3×3 shifted for energies, which are extrapolated from a Gaussian smearing of 0.2 eV. Each energy had a search for lower electronic states. rev-vdW-DF2's also tested for a magnet, and the other methods have spin only where it found one. Free molecules and solids were relaxed in rev-vdW-DF2 too, in cells and meshes of their own, and each method has one cutoff for them and the slab. Atoms count as bonded within 1.22 times the sum of their covalent radii plus 0.1 Å, and hollows of different stacking aren't told apart. Wavenumbers are with the slab held still, so by the reduced mass the stretch of a bond to one of its atoms is too low, by up to about half where that atom is much the lighter.", "search": "The learned potential PET-MAD relaxed 112 starts, which were made by docking it at random sites. It then tried 64 changes to the lowest. Another learned potential relaxed 144 more starts. DFT relaxed 5 of the proposed structures.", "known_errors": ["Against 9 binding energies of H, O and small molecules on Ru, Rh and Ir, derived from measurements, the mean absolute error was 0.33 eV (29% of the mean size) in rev-vdW-DF2, 0.49 (43%) in r²SCAN+rVV10, 0.33 (29%) in optB88-vdW and 0.29 (25%) in RPBE. In rev-vdW-DF2, all of them were too strong. RPBE's error is mostly that of NH₃ and two alkanes, which it binds too weakly or not at all. In rev-vdW-DF2, 7 differences between them of over 0.2 eV (0.61 on average) were 25% off, and 100% had the right sign. So rev-vdW-DF2 missed our pass mark (0.2 eV and 25%, with differences under 50% off and 85% right in sign). Trends between faces are barely tested. No measured case had a halogen, a precursor or a large ligand, or was on Mo or a compound.", "A random 75 early fragments were searched again, about three times as hard and from another seed. In rev-vdW-DF2 that found a state over 0.1 eV lower (3% of a mean formation energy) in 6 of them, by at most 0.8 eV. The larger ones among them had had about 50 to 65 starts on PET-MAD, where later ones have 112."], "first_starts_that_became_something_else_on_PET-MAD": {"SiF* + I*": 34, "F* + I* + Si*": 4, "SiI* + F*": 3}, "formation_energy_eV": {"reaction": "HF(g) + SiH4(g) + HI(g) → SiFI* + 3 H2(g)", "rev-vdW-DF2": -2.63, "r²SCAN+rVV10": -2.68, "optB88-vdW": -2.6, "RPBE": -1.74, "range": "0.94 eV, 39% of their mean size (0.08 eV without RPBE)", "signs": "agree"}, "in_rev-vdW-DF2": {"bonded": "Si to 1 Nb and 1 Si; I to 1 Nb", "bonds_to_the_slab_Å": {"Si2–Si(s)": [2.43], "Si2–Nb(s)": [2.5], "I3–Nb(s)": [3.05]}, "own_bonds_Å": {"F1–Si2": 1.61, "Si2–I3": 2.61}, "bader_charge_e": -0.26, "bader_charges_e": {"F1": -0.86, "Si2": 0.98, "I3": -0.38}, "work_function_eV": {"clean": 4.98, "with_it": 4.9}, "d_band_centre_of_the_bonded_atoms_when_clean_eV": 0.62, "largest_move_of_a_slab_atom_Å": 0.17, "wavenumbers_cm-1": "32 46 73 78 159 171 195 295 823", "poses_and_their_eV_above_it_on_the_structures_mesh": [["Si to 1 Nb and 1 Si; I to 1 Nb", 0.0], ["Si to 1 Nb and 2 Si; I to 1 Nb", 0.05], ["Si to 1 Nb and 1 Si; I to 1 Nb", 0.07], ["Si to 1 Nb and 1 Si", 0.19]], "structure_Å": "F1 0.00 0.00 2.65; Si2 0.14 -0.85 1.28; I3 0.46 -3.24 2.27; Nb(s) -0.24 -0.59 -1.18; Si(s) 2.21 -1.10 0.04; Nb(s) 1.16 -3.53 -0.68"}, "doubts": ["Some of these results are doubtful; see the notes after them."], "notes_on_the_results": {"doubts": ["In DFT 1 of its 5 starts didn't stay whole, and the lowest of those became SiF* + I*, so this minimum may be a high and short-lived one, whose energy is no guide to how strongly the face binds it."]}, "run_times": ["a search for a fragment's poses with the learned potential PET-MAD (90 atoms): 616 s on 16 vCPUs (Intel Xeon).", "relaxations with a learned potential, and not DFT (90 atoms): 21 s on one shared H100.", "rev-vdW-DF2 relaxation of a slab, 6 runs (87 to 90 atoms): 33 to 397 s each on 16 vCPUs (AMD EPYC, Intel Xeon).", "rev-vdW-DF2 single point on a slab, with a search for lower electronic states, 4 runs (87 to 90 atoms): 16 to 288 s each on 16 vCPUs (AMD EPYC, Intel Xeon).", "r²SCAN+rVV10 single point on a slab, with a search for lower electronic states, 2 runs (87 to 90 atoms): 89 to 121 s each on 16 vCPUs (AMD EPYC).", "optB88-vdW single point on a slab, with a search for lower electronic states, 2 runs (87 to 90 atoms): 48 to 179 s each on 16 vCPUs (AMD EPYC, Intel Xeon).", "RPBE single point on a slab, with a search for lower electronic states, 2 runs (87 to 90 atoms): 24 to 124 s each on 16 vCPUs (AMD EPYC, Intel Xeon).", "rev-vdW-DF2 force constants of an adsorbate by finite differences in the DFT code (90 atoms): 689 s on 16 vCPUs (Intel Xeon)."]}